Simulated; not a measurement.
{"formula": "SrCu2(BO3)2", "space_group": "I4/mcm", "property": "relaxed structure and formation energy", "method": {"name": "r²SCAN", "program": "dft", "known_error": "On oxides and halides in our tests, it missed measured formation enthalpies by 0.07 eV per atom and volumes by 1% on average. Its competing phases and elements may have used any of our builds. Put on one zero, their energies agreed within 0.13 meV per atom in nine of ten, but about one magnetic run in fifty ended in another state."}, "notes": ["The hull is built from a list of measured and predicted phases of these elements, in the same method. Most of those were relaxed by a learned potential and then loosely by DFT, which in a few left the potential's cell as it was.", "In our tests the cohesive energies of 22 transition metals missed by 0.4 eV per atom on average, and a compound carries its elements' errors in proportion.", "A label such as O1 counts that element's sites, in the structure's order.", "The formation energy is relative to fcc Sr (ferromagnetic in r²SCAN, unlike the real metal; the moments lower that metal by about 8 meV per Sr atom), fcc Cu, α-rhombohedral B and O₂ molecules.", "A non-collinear magnetic order, of which none was calculated, may be lower.", "r²SCAN can choose the wrong magnetic order, or give one to a crystal that really has none."], "caution": "Some of these results are doubtful; see the notes after them.", "structure": {"cell": {"a": 9.018, "c": 6.652}, "sites": [["Sr", "4a", 0, 0, 0.25], ["Cu", "8h", 0.1146, 0.6146, 0], ["B", "8h", 0.2959, 0.7959, 0], ["O", "8h", 0.4026, 0.9026, 0], ["O", "16k", 0.1461, 0.8276, 0]], "relaxed_in": "r²SCAN", "before_relaxation": {"source": "a measured one from the Crystallography Open Database", "space_group": "I4/mcm", "cell": {"a": 9.005, "c": 6.647}, "sites": [["Sr", "4a", 0, 0, 0.25], ["Cu", "8h", 0.1139, 0.6139, 0], ["B", "8h", 0.2951, 0.7951, 0], ["O", "8h", 0.4017, 0.9017, 0], ["O", "16k", 0.1455, 0.8272, 0]]}}, "values": {"formation_energy_eV_per_atom": -2.105, "energy_above_hull_meV_per_atom": 35, "cohesive_energy_eV_per_atom": 5.65, "band_gap_eV": 1.48, "gap_is_direct": false, "least_direct_gap_eV": 1.62, "density_g_per_cm3": 4.08, "volume_Å3_per_atom": 12.3, "magnetic_order": "antiferromagnetic", "kind_of_order_is_decided_in_this_method": true, "net_moment_μB_per_formula_unit": 0.0, "dimensions_of_bonding": 3, "is_polar": false, "nearest_neighbours_Å": {"B–O": 1.36, "Cu–O": 1.92, "Sr–O": 2.63}, "neighbours": {"Sr": "8 O at 2.63 Å [SrO₈ cube]", "Cu": "4 O (2 at 1.92 and 2 at 1.94 Å) [CuO₄ square, angles 73 to 103°]", "B": "3 O (1 at 1.36 and 2 at 1.38 Å)", "O1": "1 B at 1.36 Å and 2 Cu at 1.92 Å", "O2": "1 B at 1.38 Å, 1 Cu at 1.94 Å (B–O–Cu 86°) and 2 Sr at 2.63 Å"}, "shortest_distances_of_other_pairs_Å": {"Cu–Cu": 2.92, "Sr–Sr": 3.33, "Sr–Cu": 3.99}, "lowest_mixture_of_other_formulas": [{"formula": "SrB2O4", "space_group": "P2_1/c", "share_of_atoms": 0.636, "formation_energy_eV_per_atom": -2.923, "structure_is_by_analogy": true}, {"formula": "CuO", "space_group": "C2/c", "share_of_atoms": 0.364, "formation_energy_eV_per_atom": -0.771, "structure_is_from": "the Materials Project"}], "energy_above_that_mixture_meV_per_atom": 35}, "measured": ["Measured at 423 K: a = 9.005 Å and c = 6.647 Å (Sparta et al., The European Physical Journal B 19, 507, 2001; COD 1501633). That crystal was hot, and may have another form when cold. The relaxed one has no thermal expansion. The relaxed volume is 0.4% larger. In the measured cell, the relaxed fractional coordinates put every atom within 0.02 Å of its measured place.", "Measured on SrCu2(BO3)2 (tetragonal, I-42m): density 4.1 g/cm³.", "Measured: volume 12.25 Å³/atom (diffraction)."], "notes_on_the_results": {"notes": ["A learned potential took the relaxation's first steps, and DFT finished it. Its relaxation looked for no distortion of lower symmetry, except any that an order of spins or orbitals brings. A separate calculation of its harmonic phonons, in the same method, gave an imaginary mode. That may mean that the crystal would distort at 0 K, but in a metal or a magnet it can also be only an error of that calculation. These values are for the structure as given.", "Through its 8 O, Sr shares faces with 2 Sr, and corners with 8 Cu and 8 B. Through its 4 O, Cu shares edges with 1 Cu and 1 B, and corners with 4 Sr and 2 B. Through its 3 O, B shares an edge with 1 Cu, and corners with 4 Sr and 2 Cu.", "The SrB₂O₄ in the mixture lies 7 meV per atom below a measured form, which is in space group Pbcn (COD 2004652).", "Another structure of this formula, a measured one (COD 1501632) in space group I-42m, is level with the crystal, and has nearly the same volume.", "The relaxed crystal is itself among the listed phases, one from the Materials Project, and the Materials Project or the COD lists a sample in its space group.", "The band gap is indirect, from the zone-boundary point k = (0.5, 0, 0.5) to the zone-boundary point k = (1, 0, 0). The least direct gap lies at the zone-boundary point k = (1, 0, 0). Here k is in the reciprocal axes of the conventional cell.", "Without a U, the gap in r²SCAN of a compound with moments on an open d shell can be several times too narrow."]}, "run_times": {"relaxation_and_ground_state": ["The learned potential PET-MAD, first guess at the structure, which DFT may not use (22 atoms): 12 s on 4 vCPUs (Intel Xeon).", "r²SCAN single point, 8 runs: from 7 s (22 atoms, 32 k-points, light settings) to 22 s (44 atoms, 16 k-points, spin-polarised, light settings) on 4 vCPUs (AMD EPYC), summing to 2.0 min.", "r²SCAN single point, 4 runs (spin-polarised): from 13 s (44 atoms, 16 k-points, light settings) to 22 s (22 atoms, 144 k-points) on 16 vCPUs (AMD EPYC), summing to 63 s.", "r²SCAN relaxation, 2 runs (22 atoms, 32 k-points, spin-polarised): 10 s (5 steps) and 12 s (4 steps) on 16 vCPUs (AMD EPYC).", "r²SCAN single point with band energies, 2 runs (22 atoms, 144 k-points, spin-polarised): 29 s (bands at 17 k-points) and 40 s (bands at 52 k-points) on 16 vCPUs (AMD EPYC).", "Together these used 50 vCPU-minutes."]}}